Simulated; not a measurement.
{"series": "Capture at the (+2/+1) level of H_i in α-quartz SiO₂, alone and with a neighbouring defect", "what_changes": "the neighbour", "about": "These values are gathered from the members' own records, and the series may have further members that aren't given here. A pair of members is compared in the methods that have both. The methods disagree on it if two put it in opposite orders, each by more than any stated margin, and it's otherwise too close to tell if one is within that margin. Signs are counted likewise. A percentage is null where the mean size is within the margin. Agreement between methods doesn't show that they're right.", "quantities": [{"quantity": "the level above the valence band, in eV", "methods_and_checks": ["DFT, in supercells of 120 to 224 sites, with the screened hybrid HSE06, r²SCAN with 1/ε∞ of exact exchange (DD-r²SCAN), the middle-range hybrid HISS and plain r²SCAN. Each has its own band edges and its own curves, along the line between the two charges' minima. A small v is a vacancy. HSE06's levels passed their lab check, missing 55 measured ones, mostly in Si, Ge and GaN, by 0.13 eV on average (10% of the gap), while HISS's and r²SCAN's failed it. HSE06's differences within a host missed by 0.14 eV, nearly their own mean size, its only three in oxides were about 0.4 eV too shallow, and no gate oxide or silicon nitride was checked."], "members": [{"member": "F_O–H_i", "note": "+1 is never the stable charge. Its own record has further notes."}, {"member": "Mg_Si–H_i", "note": "Its own record has further notes. In Mg_Si–H_i(+2), Mg has left its site. In Mg_Si–H_i(+1), Mg has left its site. It's outside the gap in r²SCAN. The search for starts, in HSE06 or r²SCAN, met a state well under its own lowest Mg_Si–H_i(+2), at this charge or another, in which the host had rearranged further or another defect had formed. That state wasn't taken as a start.", "HSE06": 0.43, "DD-r²SCAN": 2.19, "HISS": 1.06, "r²SCAN": -0.3}, {"member": "P_Si–H_i", "note": "+1 is never the stable charge. Its own record has further notes. In P_Si–H_i(+1), P has left its site.", "HSE06": 3.83, "DD-r²SCAN": 5.43, "HISS": 4.58, "r²SCAN": 2.82}]}, {"quantity": "the mean of the two charges' relaxation energies, in eV"}, {"quantity": "the classical barrier to capturing an electron, in eV, where the level is in the gap and the curves give one under 2.5", "methods_and_checks": ["DFT, in supercells of 120 to 224 sites, with the screened hybrid HSE06, r²SCAN with 1/ε∞ of exact exchange (DD-r²SCAN), the middle-range hybrid HISS and plain r²SCAN. Each has its own band edges and its own curves, along the line between the two charges' minima. A small v is a vacancy. These missed their lab check: half of 16 in HSE06 were 0.12 to 2.3 eV where the measured activation energy is under 0.09, so a high one doesn't show that the real capture is slow."], "members": [{"member": "F_O–H_i", "note": "+1 is never the stable charge. Its own record has further notes. HSE06's, DD-r²SCAN's, HISS's and r²SCAN's rest on an extended curve.", "DD-r²SCAN": 0.0}, {"member": "Mg_Si–H_i", "note": "Its own record has further notes. In Mg_Si–H_i(+2), Mg has left its site. In Mg_Si–H_i(+1), Mg has left its site. HSE06's is over 2.5."}, {"member": "P_Si–H_i", "note": "+1 is never the stable charge. Its own record has further notes. In P_Si–H_i(+1), P has left its site. HSE06's is 0.0 to 0.1, by where the extension begins. DD-r²SCAN's and HISS's rest on an extended curve.", "HISS": 0.02}]}, {"quantity": "the classical barrier to capturing a hole, in eV, where the level is in the gap and the curves give one under 2.5", "methods_and_checks": ["DFT, in supercells of 120 to 224 sites, with the screened hybrid HSE06, r²SCAN with 1/ε∞ of exact exchange (DD-r²SCAN), the middle-range hybrid HISS and plain r²SCAN. Each has its own band edges and its own curves, along the line between the two charges' minima. A small v is a vacancy. These missed their lab check: half of 16 in HSE06 were 0.12 to 2.3 eV where the measured activation energy is under 0.09, so a high one doesn't show that the real capture is slow."], "members": [{"member": "F_O–H_i", "note": "+1 is never the stable charge. Its own record has further notes."}, {"member": "Mg_Si–H_i", "note": "Its own record has further notes. In Mg_Si–H_i(+2), Mg has left its site. In Mg_Si–H_i(+1), Mg has left its site.", "DD-r²SCAN": 0.06, "HISS": 0.05}, {"member": "P_Si–H_i", "note": "+1 is never the stable charge. Its own record has further notes. In P_Si–H_i(+1), P has left its site."}]}]}